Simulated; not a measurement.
{"formula": "Y2Co2NiB6", "space_group": "Cmmm", "property": "magnetic ground state among collinear orders", "method": {"name": "r²SCAN", "program": "dft", "known_error": "On metals of V to Ni other than oxides and halides in our tests, it told rightly whether a magnet has a net moment or is an antiferromagnet in 82 of 96, made strong magnets' net moments 14% too large on average, and gave moments to 13 of 22 that have no magnetic order. Its competing phases and elements may have used any of our builds. Put on one zero, their energies agreed within 0.13 meV per atom in nine of ten, but about one magnetic run in fifty ended in another state."}, "notes": ["r²SCAN puts the magnetic metals Cr, Fe and Co too low in energy beside many of their compounds, so one that has been made can seem unstable, most of all where that element is among its competing phases."], "values": {"magnetic_order": "none", "kind_of_order_is_decided_in_this_method": true, "net_moment_μB_per_formula_unit": 0.0}, "structure": {"cell": {"a": 7.673, "b": 8.591, "c": 3.462}, "sites": [["Y", "4i", 0, 0.2218, 0], ["Co", "4g", 0.2779, 0, 0], ["Ni", "2c", 0.5, 0, 0.5], ["B", "4h", 0.113, 0, 0.5], ["B", "8q", 0.2327, 0.353, 0.5]], "relaxed_in": "r²SCAN", "starting_structure": "a calculated one, made by putting other elements into a structure from the Materials Project or the Crystallography Open Database and relaxing it with the learned potential PET-OMat"}, "ground_state": {"method": "r²SCAN", "program": "dft", "energy_above_hull_meV_per_atom": 25}, "notes_on_the_results": {"notes": ["No lower state came from starting with parallel or opposed spins."]}}